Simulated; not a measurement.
{"film": "amorphous In–Zn oxide (In:Zn = 1:3)", "defect": "one added H", "method": "Plane-wave PAW DFT in VASP 6.6.1, with the potentials In_d, Ga_d_GW, Zn, O and H, at 450 eV, in a periodic amorphous cell of about 72 metal atoms, made self-consistent at the one k-point (¼, ¼, ¼). Each run begins with a rough one in PBEsol, which in a charged cell gives a BRMIX warning, as it starts from neutral atoms. Every run is a single point at a structure that r²SCAN relaxed in our DFT code, in a cell that a learned potential had quenched. A defect's structure is a minimum from a search about one site. It needn't be the lowest there, nor its charge the stable one. The cell has one defect for about 100 O, and a uniform background cancels any charge. Its O are matched to the perfect film's by the least movement, which also names any vacant site, and a distance from the defect is from the nearest of that site and its H. r²SCAN and LAK are meta-GGAs, and HSE06 is a screened hybrid. A quadrupole coupling, as NMR sees it, is C_Q = eQV_zz/h, where V_zz is the largest principal value in size of the electric field gradient at the nucleus, with the atoms at rest and no spin. η is that tensor's asymmetry, from 0 to 1, and near 1 the sign of C_Q means little. Q is 2.85783 for ²H, −25.58 for ¹⁷O, 772 for ¹¹⁵In, 107 for ⁷¹Ga and 122 for ⁶⁷Zn, in mb (Pyykkö, Mol. Phys. 116, 1328, 2018), the last good to 8%. The cores are frozen, so their polarisation is left out. The atoms described are any H, any hydroxyl's O, the nearest metal to any H on metal and, where electrons are trapped, the nearby metal or pair of metals whose spheres gain most s electrons in r²SCAN. Beside an H, those must also match the metals that hold the electrons in our DFT code. If that leaves no O or no metal, the most changed one is added, which is that within 4 Å whose 1s level the defect moves most, up or down. In, Ga and Zn count as bonded to O within 2.65, 2.35 and 2.5 Å, and to H within 2.45, 2.2 and 2.25, and H to O within 1.3.", "film's_making": "The film is modelled by 7 cubic, periodic and stoichiometric cells of 153 atoms, with no surface and no hydrogen of their own. A learned potential cooled each from a melt, at 30 K/ps from 1,900 to 700 K, at no pressure. Most compositions were cooled more slowly, but those like this one then tend to crystallise. 3 more of this film's cells were dropped for beginning to crystallise. r²SCAN relaxed the cells to zero pressure, though a cube keeps a shear stress of about 1 GPa, and aged them: it put a vacancy (neutral, and +2) or a proton at each O, or a hydride beside each metal atom, relaxed, undid that and relaxed again, and kept any form that was over 0.04 eV lower with no O–O or metal–metal bond. A wider search can still find lower ones. A sputtered or ALD film isn't made so, and its structure may differ.", "known_errors": "Against PySCF's r²SCAN with all electrons in 11 small molecules, the gradients at In, Ga and Zn were on average 10 to 12% too small with the usual potentials, and 2 to 4% with semicore ones, which free the next s and p shells. With either they were about 4% too small at O, and 3% too large at H. In four cells of amorphous InGaZnO₄, semicore potentials raised In's by 10%, Ga's by 9% and Zn's by 4%. No value here is corrected for that. In five defects' cells with the usual potentials, a cutoff of 600 eV or four k-points moved an element's in r²SCAN by under 1% on average. No larger cell was tried, and no second code has repeated a film.", "lab_check": "Against seven measured couplings of Zn, Ga and O in crystalline oxides and hydroxides, r²SCAN's median miss was 20%, which misses our bar of 15%, LAK's 20% and HSE06's 18%. r²SCAN's were 20 to 26% too small at three Ga, 43% at the one Zn, and up to 17% too large at three O. With semicore potentials, which we tried afterwards, its median miss was 18%. We found none at In or H, or in a film.", "series": "Quadrupole couplings: added H atoms in amorphous In–Zn oxide (In:Zn = 1:3)", "cell": {"name": "cell 4, site 120", "atoms_with_no_defect": "In18 Zn54 O81", "side_Å": 12.36, "film's_density_g/cm³": 6.03}, "charge": "−1", "hydrogen_is": "H on metal", "atoms_within_4_Å_of_the_defect_or_described_below,_by_their_numbers_in_this_cell,_xyz_in_Å": "H 153: 0.00 0.00 0.00; Zn 22: -0.36 1.22 -0.98; Zn 71: -1.25 -0.17 1.07; O 114: 2.23 0.23 0.40; O 120: -0.47 -2.09 0.94; O 141: -1.50 -0.13 -2.04; In 6: -1.02 -2.20 -1.13; O 76: 1.10 -1.95 -1.53; O 75: -0.38 0.54 2.63; Zn 56: 1.59 0.57 2.15; O 78: -1.05 2.55 0.31; In 0: 1.78 -2.08 0.51; O 84: 1.28 1.58 -2.01; Zn 49: 1.89 -0.26 -2.40; O 86: -3.06 0.26 0.45; Zn 36: 2.66 1.82 -0.58; O 152: 1.88 -1.45 2.58; In 15: -0.82 2.69 2.47; Zn 30: 0.18 -1.26 3.52; In 4: -3.56 -0.40 -1.58; O 112: -3.14 -2.30 -0.76", "about_this_form": ["This form came from a search for H on metal, which usually isn't the lowest at this charge: in r²SCAN a hydroxyl beside a metal–metal bond is often lower."], "nuclei": [{"nucleus": "²H of atom 153", "is": "an H on metal", "neighbours_(and_how_many_O_each_metal_has)": "Zn at 1.61 Å (3 O), Zn at 1.65 Å (3 O); nearest O at 2.27 and 2.34 Å", "C_Q_MHz": {"r²SCAN": 0.056, "LAK": 0.058, "HSE06": 0.058}, "η": {"r²SCAN": 0.77, "LAK": 0.78, "HSE06": 0.78}}, {"nucleus": "¹⁷O of atom 114", "is": "the most changed O within 4 Å", "neighbours_(and_how_many_O_each_metal_has)": "Zn at 1.90 Å (4 O), Zn at 1.92 Å (4 O), Zn at 2.01 Å (4 O), In at 2.36 Å (6 O); H at 2.27 Å", "from_the_defect_Å": 2.27, "in_the_perfect_film": "Zn at 1.89 Å (4 O), Zn at 1.99 Å (4 O), Zn at 2.05 Å (4 O), In at 2.41 Å (6 O)", "moved_from_there_Å": 0.7, "in_the_perfect_film_in_r²SCAN": {"C_Q_MHz": -1.36, "η": 0.92}, "C_Q_MHz": {"r²SCAN": 3.12, "LAK": 3.08, "HSE06": 3.15}, "η": {"r²SCAN": 0.38, "LAK": 0.37, "HSE06": 0.43}}, {"nucleus": "⁶⁷Zn of atom 22", "is": "the nearest metal to an H on metal", "neighbours": "O at 1.97, 1.97 and 2.07 Å; H at 1.61 Å; nearest metal Zn at 2.63 Å", "from_the_defect_Å": 1.61, "in_the_perfect_film": "O at 1.95, 1.98, 2.04 and 2.05 Å; nearest metal Zn at 2.81 Å", "moved_from_there_Å": 0.38, "in_the_perfect_film_in_r²SCAN": {"C_Q_MHz": 18.7, "η": 0.8}, "C_Q_MHz": {"r²SCAN": 16.7, "LAK": 17.1, "HSE06": 17.3}, "η": {"r²SCAN": 0.25, "LAK": 0.27, "HSE06": 0.26}}], "other_atoms_within_4_Å": {"columns": "the atom (and its neighbours), its distance from the defect in Å, C_Q in MHz in the perfect film in r²SCAN, the same here in r²SCAN, LAK and HSE06, and η here in r²SCAN", "rows": ["Zn 71 (3 O and 1 H, was 3 O) 1.65 48.0 18.7 19.1 19.1 0.39", "O 120 (In2Zn2) 2.34 1.89 1.58 1.56 1.67 0.20", "O 141 (In3Zn) 2.54 2.50 -1.62 -1.54 -1.72 0.87", "In 6 (6 O) 2.68 162 208 208 218 0.17", "O 76 (In3Zn) 2.71 3.19 2.90 2.65 3.09 0.14", "O 75 (InZn3) 2.71 2.91 2.50 2.43 2.56 0.67", "Zn 56 (4 O) 2.74 -31.5 26.6 27.1 27.3 0.94", "O 78 (InZn3) 2.78 3.26 -3.33 -3.18 -3.48 0.47", "In 0 (6 O) 2.79 112 -84 -83 -87 0.84", "O 84 (InZn3) 2.86 1.28 1.46 1.38 1.56 0.21", "Zn 49 (4 O) 3.06 13.1 13.2 13.5 13.4 0.43", "O 86 (InZn3) 3.11 -3.01 3.00 2.89 3.07 0.95", "Zn 36 (4 O) 3.27 24.1 35.0 35.6 35.4 0.62", "O 152 (In2Zn2) 3.51 3.14 3.61 3.43 3.75 0.57", "In 15 (6 O) 3.74 -197 190 189 200 0.99", "Zn 30 (4 O) 3.74 18.2 20.1 20.4 20.5 0.66", "In 4 (5 O) 3.92 284 260 258 275 0.12", "O 112 (In3Zn) 3.97 4.00 3.76 3.54 3.98 0.61"]}, "run_times": ["r²SCAN ground state, with core levels and field gradients, in VASP, 2 runs (153 to 154 atoms): 417 to 439 s each on 16 vCPUs (AMD EPYC).", "LAK ground state, with core levels and field gradients, in VASP (154 atoms): 543 s on 16 vCPUs (AMD EPYC).", "HSE06 ground state, with core levels and field gradients, in VASP (154 atoms): 2,227 s on 16 vCPUs (AMD EPYC)."]}